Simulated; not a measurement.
{"step": "CH3C(CH3)OH* → CH3C(CH3)O* + H*", "face": "Ir(111)", "about": "Part of a network of reactions for the thermal atomic layer deposition of Ir on itself. The slab was cut from the crystal at rev-vdW-DF2's lattice (a = 3.859 Å), and is 11.1 Å thick, with its lowest 67% of atoms held. In rev-vdW-DF2's tests of this slab with Cl, CO and an adatom, a finer k-mesh than the energies' moved an energy of adsorption by up to 0.02 eV (1.0%), a wider cell (where the site was the same) by 0.05 eV (2.3%), and more held layers by 0.06 eV (2.9%), where the percentages are of those energies' mean size.", "method": "Plane-wave PAW DFT in our DFT code. rev-vdW-DF2 made the structures and vibrations, from starts that learned potentials proposed, and r²SCAN+rVV10, optB88-vdW and RPBE are single points on those structures. optB88-vdW is close kin to rev-vdW-DF2, so their agreement shows little, and RPBE has no dispersion, so it binds large fragments too weakly. A star marks what is adsorbed. Each fragment is alone in its cell on a clean face, where a film that grows is crowded and rough. Energies are electronic, with no zero-point energy unless they say so. The slab is Ir96, with its lowest 64 atoms held, in a cell of 1.03 nm² by 30 Å, with a dipole correction. Its k-mesh is 2×2 shifted for structures and 3×3 shifted for energies, which are extrapolated from a Gaussian smearing of 0.2 eV. Each energy had a search for lower electronic states. rev-vdW-DF2's also tested for a magnet, and the other methods have spin only where it found one. Wavenumbers are with the slab held still, so by the reduced mass the stretch of a bond to one of its atoms is too low, by up to about half where that atom is much the lighter. Reactants and products are each at their lowest found, and apart, from runs that aren't among those timed here. Atoms count as bonded within 1.22 times the sum of their covalent radii plus 0.1 Å, and hollows of different stacking aren't told apart.", "search": "The learned potential PET-MAD began 18 scans and 40 guesses with the bonds half made, and refined the lowest, which it also tried at 24 other places. Another learned potential climbed from 32 copies of the lowest tops. DFT tried 2 of the lowest paths, and a lower one may exist. Moves between sites and conformers are taken to be faster than the step. One calculator jumped between all these structures, which is the likely cause of any warning on its trajectory's energy.", "known_errors": ["Against 15 barriers of small molecules on Ru, Rh, Ir and NiAl, derived from measurements (three are those of functionals that match molecular beams, one of them RPBE), the mean absolute error was 0.41 eV (46% of the mean size) in rev-vdW-DF2, 0.50 (55%) in r²SCAN+rVV10, 0.35 (39%) in optB88-vdW and 0.16 (18%) in RPBE. On average rev-vdW-DF2 put the 7 from the gas 0.56 eV (77%) too low, the 5 splittings on the surface 0.29 eV (31%) too low and the 3 recombinations 0.28 eV (22%) too high. In rev-vdW-DF2, 29 differences between them of over 0.2 eV (0.87 on average) were 58% off, and 86% had the right sign. So rev-vdW-DF2 missed our pass mark (0.2 eV and 25%, with differences under 50% off and 85% right in sign). RPBE met it. Trends between faces are barely tested. No measured case had a halogen, a precursor or a large ligand, or was on Mo or a silicide.", "A random 162 steps were searched again on PET-MAD alone, about three times as hard and from another seed. In rev-vdW-DF2 its top was over 0.1 eV lower (about 14% of a typical barrier) in 24, and that much higher in 11. Only 10 of the lower ones were converged saddles that lead to the products, and those were at most 0.5 eV lower.", "As a test of the program alone, VASP made r²SCAN+rVV10 single points on the same structures for 1099 steps of smaller fragments without spin. Its barriers differed from our DFT code's by a mean 0.004 eV (0.6% of their mean size), and by at most 0.03."], "outcome": "The top is a saddle that was converged on DFT's forces, with a negative curvature along its mode. DFT relaxations from its two sides gave the structures before and after it. Those could stop at 0.05 eV/Å, so either may be a shelf and no true minimum.", "top_above_the_reactants_eV": {"rev-vdW-DF2": 0.68, "r²SCAN+rVV10": 0.76, "optB88-vdW": 0.72, "RPBE": 0.77, "range": "0.09 eV, 12% of their mean size (0.08 eV without RPBE)"}, "reaction_energy_eV": {"rev-vdW-DF2": -0.05, "r²SCAN+rVV10": -0.09, "optB88-vdW": -0.04, "RPBE": 0.05, "range": "0.14 eV, of values near zero (0.05 eV without RPBE)", "signs": "differ, but only by RPBE's"}, "rates": {"about": "By transition-state theory, at kT/h over the highest in free energy of the top and the two sides, with no tunnelling, diffusion or count of equivalent paths. Where two fragments meet, a constant is per site, and is to be multiplied by both coverages. The adsorbate's atoms vibrate harmonically on a rigid slab, with imaginary modes and those under 50 cm⁻¹ raised to that, which understates the entropy of what is loosely bound.", "°C": [200, 300, 400], "forward": {"rev-vdW-DF2_zero_point_change_to_the_top_eV": -0.19, "rev-vdW-DF2_prefactor_over_the_top_at_300_°C_per_s": "3.8e+12", "log10_rate_constant_per_s": {"rev-vdW-DF2": [7.4, 8.3, 9.0], "r²SCAN+rVV10": [6.5, 7.6, 8.4], "optB88-vdW": [6.9, 8.0, 8.7], "RPBE": [6.4, 7.6, 8.3], "range": [1.0, 0.7, 0.7], "range_without_RPBE": [0.9, 0.7, 0.6]}}, "backward": {"rev-vdW-DF2_zero_point_change_to_the_top_eV": -0.06, "rev-vdW-DF2_prefactor_over_the_top_at_300_°C_per_s": "4.5e+12", "log10_rate_constant_per_s": {"rev-vdW-DF2": [5.4, 6.7, 7.6], "r²SCAN+rVV10": [4.2, 5.7, 6.7], "optB88-vdW": [5.2, 6.5, 7.4], "RPBE": [5.6, 6.8, 7.7], "range": [1.4, 1.1, 1.0], "range_without_RPBE": [1.2, 1.0, 0.9]}}}, "in_rev-vdW-DF2": {"apart": {"CH3C(CH3)OH*": "C to 1 Ir; O to 1 Ir", "CH3C(CH3)O*": "C to 1 Ir; O to 2 Ir", "H*": "H to 1 Ir"}, "along_the_path": {"before": {"eV_against_the_top_on_the_structures_mesh": -0.69, "parting_O10–H11_Å": 0.98, "bonded": "C to 1 Ir; O to 1 Ir"}, "top": {"eV_against_the_top_on_the_structures_mesh": 0.0, "parting_O10–H11_Å": 1.45, "bonded": "C to 1 Ir; O to 1 Ir; H to 1 Ir"}, "after": {"eV_against_the_top_on_the_structures_mesh": -0.4, "parting_O10–H11_Å": 2.72, "bonded": "C to 1 Ir; O to 1 Ir; H to 1 Ir"}}, "at_the_top": {"bonds_to_the_slab_Å": {"C5–Ir(s)": [2.17], "O10–Ir(s)": [2.13], "H11–Ir(s)": [1.72]}, "own_bonds_Å": {"C1–C5": 1.52, "C5–C6": 1.52, "C5–O10": 1.43}, "bader_charge_e": -0.19, "bader_charges_e": {"C1": 0.02, "C5": 0.37, "C6": 0.02, "O10": -0.89}, "work_function_eV": {"clean": 5.75, "with_it": 5.19}, "d_band_centre_of_the_bonded_atoms_when_clean_eV": -2.13, "largest_move_of_a_slab_atom_Å": 0.13, "wavenumbers_cm-1": "930i 92 132 186 235 242 259 304 360 405 471 567 760 804 880 908 950 1034 1103 1144 1215 1323 1340 1355 1404 1416 1424 2681 2914 2925 2988 3017 3024", "structure_Å": "C1 0.00 0.00 2.76; H2 0.86 0.67 2.83; H3 0.31 -0.90 2.16; H4 -0.25 -0.39 3.76; C5 -1.21 0.70 2.17; C6 -1.63 1.86 3.07; H7 -1.85 1.47 4.08; H8 -0.83 2.60 3.14; H9 -2.54 2.36 2.69; O10 -2.27 -0.24 2.06; H11 -3.32 0.59 1.51; Ir(s) -0.91 1.35 0.13; Ir(s) -2.29 -1.01 0.07; Ir(s) -3.69 1.39 0.03"}}, "run_times": ["a search for a fragment's poses with the learned potential PET-MAD (107 atoms): 772 s on 16 vCPUs (AMD EPYC).", "a search for a step's saddles with the learned potential PET-MAD (107 atoms): 977 s on 16 vCPUs (AMD EPYC).", "rev-vdW-DF2 search for a saddle and its ends in our DFT code, with the learned potential PET-MAD choosing the steps (107 atoms): 1,553 s on 16 vCPUs (AMD EPYC).", "rev-vdW-DF2 relaxation of a slab in our DFT code (96 atoms): 58 s on 16 vCPUs (AMD EPYC).", "rev-vdW-DF2 single point on a slab in our DFT code, with a search for lower electronic states, 3 runs (96 to 107 atoms): 37 to 710 s each on 16 vCPUs (AMD EPYC).", "r²SCAN+rVV10 single point on a slab in our DFT code, with a search for lower electronic states, 2 runs (96 to 107 atoms): 276 to 403 s each on 16 vCPUs (AMD EPYC).", "optB88-vdW single point on a slab in our DFT code, with a search for lower electronic states, 2 runs (96 to 107 atoms): 70 to 114 s each on 16 vCPUs (AMD EPYC, Intel Xeon).", "RPBE single point on a slab in our DFT code, with a search for lower electronic states, 2 runs (96 to 107 atoms): 52 to 121 s each on 16 vCPUs (AMD EPYC).", "searches for saddles and their ends with a learned potential, and not DFT (107 atoms): 17 s on one shared H100.", "rev-vdW-DF2 force constants of an adsorbate by finite differences in our DFT code, 2 runs (107 atoms): 1,071 to 1,419 s each on 16 vCPUs (AMD EPYC)."]}